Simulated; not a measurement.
{"formula": "NaLa2(CO3)3F", "space_group": "P-6m2", "property": "second-order optical susceptibility", "method": {"name": "r²SCAN perturbation theory to third order, for the electrons at low frequency with the ions held", "program": "The DFT code, with our own scripts for the figures over directions", "known_error": "In our tests on 17 crystals with gaps over 1.5 eV in r²SCAN, a main entry was typically 15% from the one measured with infrared light and at worst 3 times it, in NaNO₂, and small entries were far rougher."}, "notes": ["The response has local fields but no excitons, and keeps r²SCAN's own gap, which is about 4.3 eV on its k-mesh, though a mesh can miss the band edges.", "d is half of χ⁽²⁾, in Voigt's notation with x along a and z along c. Symmetry, and Kleinman's at low frequency, gives the entries that aren't listed, and all change sign in the inverted crystal.", "A powder's d is Kurtz and Perry's root mean square over orientations, which ignores phase matching. The largest d is a size, without its sign.", "Miller's ratio is the powder's d over the cube of the mean linear susceptibility.", "A direction in square brackets is a lattice vector's.", "The remaining notes are on the crystal's structure and ground state.", "The gap in r²SCAN is typically 20 to 30% too narrow, by our tests."], "values": {"powder_d_pm_per_V": 2.96, "largest_d_with_pump_and_harmonic_polarised_alike_pm_per_V": 4.28, "light_polarised_for_that_d": "along [1 −1 0]", "d_pm_per_V": {"d22": 4.28}, "refractive_indices_for_light_polarised": {"across c": 1.784, "along c": 1.602}, "miller_ratio_pm_per_V": 0.382}, "structure": {"cell": {"a": 5.099, "c": 8.657}, "sites": [["Na", "1a", 0, 0, 0], ["La", "2h", "1/3", "2/3", 0.2749], ["C", "1b", 0, 0, 0.5], ["C", "2i", "2/3", "1/3", 0.1938], ["O", "3k", 0.1456, 0.8544, 0.5], ["O", "6n", 0.8119, 0.1881, 0.1964], ["F", "1c", "1/3", "2/3", 0]], "relaxed_in": "r²SCAN", "starting_structure": "a calculated one from the Open Quantum Materials Database"}, "ground_state": {"method": "r²SCAN", "program": "dft", "energy_above_hull_meV_per_atom": 0, "magnetic_order": "none"}, "run_times": {"this_property": ["r²SCAN DFPT Raman tensors and χ⁽²⁾ with their ground state (16 atoms, 18 k-points, 48-point k-mesh for the density and further k-points of its own for the field's response): 32 s on 16 vCPUs (AMD EPYC)."]}}